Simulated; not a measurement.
{"formula": "Mn3AgN", "space_group": "Pm-3m", "property": "magnetic moments under pressure", "method": {"name": "r²SCAN, from cells of slightly less and more volume with the shape and atoms relaxed, at 0 K", "program": "dft", "known_error": "In our tests of r²SCAN on three strongly magnetic metals, the net moment's fall with pressure was within 12% of the measured one in two of them, but three times too small in YFe₂, and in 29 crystals whose d ln m/d ln V was 1 or more, another meta-GGA found no magnetic order in half, and typically differed by a factor of two in the rest."}, "notes": ["r²SCAN can give V, Cr or Mn moments that are too large, or that the real metal lacks, and may then make it far too soft. In one test, on ten metals in which a third or more of the atoms were of those elements and had at least 1 μB, three bulk moduli were 24 to 43% below the measured ones, and the rest within 18%.", "The remaining notes are on the crystal's structure and ground state.", "r²SCAN can give a metal moments that are too large, or that the real one lacks, and can choose the wrong order.", "r²SCAN's large moments on Mn made several metals' volumes over 5% too large in our tests."], "values": {"log_moment_slope_with_log_volume": 0.57, "hydrostatic_bulk_modulus_GPa": 131}, "structure": {"cell": {"a": 4.024}, "sites": [["Mn", "3c", 0, 0.5, 0.5], ["Ag", "1a", 0, 0, 0], ["N", "1b", 0.5, 0.5, 0.5]], "relaxed_in": "r²SCAN", "starting_structure": "a measured one from the Crystallography Open Database"}, "ground_state": {"method": "r²SCAN", "program": "dft", "energy_above_hull_meV_per_atom": 0, "magnetic_order": "ferromagnetic"}, "notes_on_the_results": {"notes": ["With 2% less and more volume (steps of 0.02 in ln V), and the shape and atoms relaxed, in the same magnetic order, the pressure changes by +2.77 and −2.45 GPa, which is a bulk modulus of 131 GPa.", "The integral of the spin density's size, which is 2.40 μB per atom, changes by −1.12% when squeezed and by +1.16% when stretched, so d ln m/d ln V is 0.57. The net moment changes by −0.088 and +0.091 μB per formula unit."]}, "run_times": {"this_property": ["r²SCAN relaxation in a fixed cell, 3 runs (5 atoms, 1,372 k-points, spin-polarised, 1 step): 13 to 27 s each on 4 vCPUs, summing to 54 s."]}}